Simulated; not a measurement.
{"material": "amorphous SiO₂/largely crystalline HfO₂ with an oxide layer of 75% Ga and 25% Ba", "family": "dipole layers between amorphous silica and largely crystalline hafnia", "design": {"dopant": "Ga", "codopant": "Ba", "share": 25}, "added_cations_1e14_per_cm2": {"Ba": 1.81, "Ga": 5.44}, "method": "Learned potentials made this structure. NEP89 quenched the two films, and PET-MAD relaxed them, and then, with every mass set to 25 u, melted the middle of the stack at 5000 K, held it at 3200 K for 4.5 ps, cooled it to 1400 K in 9 ps and then to 100 K, and relaxed it. r²SCAN at 500 eV (PAW, Γ point, dipole correction) then relaxed it for up to 12 steps, towards 0.12 eV/Å. Atoms tagged 0 stayed where the potentials put them, and those tagged 2 moved as one body. The undoped stacks' and crystalline oxides' values were calculated beforehand in the DFT code, with the same PAW files. A threshold shift is the vacuum step of a blank, which is the same stack with a layer of HfO₂, less this stack's.", "check_against_measurements": "This method missed its check: for six elements, differences between mean shifts were 0.32 V off, where 0.25 was allowed and predicting no change gives 0.44. That supports a large change's direction, and not its size. The other quantities are unchecked. No measured shift was compared for Ba. No measured shift was compared for Ga.", "limits": "There is no silicon channel, gate metal or fixed charge, and the layer was put at the interface by hand. The potentials have no explicit long-range electrostatics. PET-MAD's energies favour large dipoles more than r²SCAN's do, so it probably exaggerates differences between layers. The slab's free faces can set its gap. The melt's height is fixed by an assumed volume for each oxide, which the added thickness mostly repeats.", "note": "This is one small glass. Its step scatters from glass to glass by 0.6 to 1.2 V, depending on the layer, so only the mean of many is a prediction. A state's shares are as the DFT code divides it among the atoms, and another division would give other shares.", "zero_of_the_shifts": "The blank only adds HfO₂ to HfO₂, which should shift nothing, yet its vacuum step lies 0.26 ± 0.05 V from that of the stack with no layer, for an unknown cause. So the zero of these shifts is unsure by about that much, and those from the blank were mostly more negative than the measured ones.", "threshold_shift_of_all_cells_V": {"mean": -0.39, "standard_error": 0.079, "cells": 128, "mean_from_the_stack_with_no_layer": -0.126}, "r2SCAN": {"vacuum_step_hafnia_less_silica_eV": -1.568, "slab_gap_eV": 3.854, "highest_filled_state_shares": {"Si": 0.0, "O": 0.94, "Hf": 0.04, "Ga": 0.02, "Ba": 0.0}, "lowest_empty_state_shares": {"Si": 0.02, "O": 0.52, "Hf": 0.25, "Ga": 0.18, "Ba": 0.02}, "threshold_shift_V": -0.364, "largest_force_left_eV_per_angstrom": 0.073, "dopants": {"Ba": {"effective_coordination_number": 4.83, "oxygen_bond_angstrom": 2.668, "share_of_its_oxygens_on_Si": 0.1, "share_of_its_oxygens_on_Hf": 0.7}, "Ga": {"effective_coordination_number": 3.96, "oxygen_bond_angstrom": 1.854, "share_of_its_oxygens_on_Si": 0.36, "share_of_its_oxygens_on_Hf": 0.5}}, "Si_O_Si_bridges": 45, "oxygens_on_one_Si": 6, "O_O_bonds": 0}, "structure_from_the_learned_potentials": {"cell_angstrom": [10.5, 10.5, 29.0], "elements": "Si O O O O Si Si O O O Si O Si O O Si Si O Si Si O O O O O O O Si O O Si O O O O O O O Si O Si Si O O Si O Si O O O O Si O O O O Si O O O Si O O Si O O Si O O Si Si Si O Hf Hf O O O O O O O O Hf O Hf O O O O O Hf O Hf O Hf O O O O O Hf Hf O O Hf Hf O O O O O Hf Hf O O O O Hf Hf O O O O Hf Hf O O O O Hf Hf O O Hf Hf O Hf Hf O O O Hf O O Ga Ba Ba O O O Ga Ga O O O O Ga O O Ga O Ga", "tags": "0000010110110111001010101011001011000011011001010110110111100001101001002212221211111122212121211221211122121112221111221221121112222221122122111111111111111111111", "positions_angstrom": [[2.89, 8.423, 5.846], [7.888, 6.806, 6.194], [8.286, 2.009, 7.173], [9.665, 8.575, 5.698], [4.387, 8.602, 5.271], [8.395, 4.27, 12.397], [6.776, 9.222, 8.728], [4.29, 3.908, 9.493], [2.095, 4.497, 10.865], [8.072, 8.752, 7.864], [10.284, 9.532, 12.277], [8.834, 4.441, 10.824], [1.938, 3.24, 6.913], [7.253, 0.164, 9.278], [0.507, 5.427, 12.754], [9.203, 5.795, 9.965], [1.843, 8.073, 8.387], [3.144, 2.26, 6.434], [8.102, 7.252, 12.19], [1.388, 6.0, 6.388], [5.955, 2.136, 10.568], [4.971, 0.527, 5.681], [9.301, 8.262, 12.628], [1.742, 9.541, 5.489], [8.165, 5.797, 12.965], [8.966, 5.626, 8.382], [8.254, 6.952, 10.593], [0.545, 4.118, 13.704], [0.643, 9.047, 7.846], [0.4, 2.81, 6.609], [10.011, 1.027, 10.278], [2.182, 4.626, 6.15], [4.109, 8.826, 11.75], [9.609, 3.389, 13.222], [7.006, 9.18, 5.436], [5.868, 2.868, 6.125], [1.496, 6.551, 7.919], [10.315, 5.756, 6.09], [2.563, 8.381, 11.462], [6.064, 8.436, 9.943], [8.16, 8.385, 6.269], [6.972, 0.904, 10.661], [7.292, 3.167, 12.758], [10.125, 0.452, 6.218], [8.85, 5.644, 6.759], [0.455, 1.908, 11.183], [0.329, 9.528, 6.308], [2.232, 8.446, 9.882], [4.987, 1.571, 8.185], [8.484, 1.431, 11.052], [2.455, 6.824, 11.837], [9.874, 1.693, 7.19], [10.024, 9.95, 10.692], [6.27, 10.377, 11.708], [2.157, 7.042, 5.411], [6.615, 7.883, 12.428], [5.708, 8.847, 11.484], [0.228, 6.253, 10.316], [1.806, 3.194, 13.478], [5.635, 9.435, 7.601], [4.702, 1.822, 6.592], [6.578, 3.609, 8.487], [3.113, 8.473, 7.463], [1.324, 5.762, 11.414], [1.385, 9.155, 12.271], [1.97, 3.516, 8.498], [2.786, 3.434, 9.902], [10.328, 1.296, 8.675], [8.047, 4.34, 6.295], [5.4, 2.796, 9.203], [7.188, 3.207, 7.017], [5.518, 9.542, 5.987], [3.495, 2.14, 21.902], [10.495, 0.669, 23.295], [1.929, 7.511, 18.476], [6.991, 2.139, 21.906], [5.24, 4.626, 23.671], [5.246, 7.068, 23.722], [4.302, 10.061, 15.398], [5.247, 9.876, 23.668], [8.7, 9.14, 19.912], [6.334, 9.444, 17.484], [8.855, 3.387, 20.056], [3.65, 10.3, 19.596], [5.842, 1.809, 16.331], [0.035, 4.909, 19.64], [10.492, 4.667, 21.714], [10.489, 7.39, 21.909], [0.0, 9.918, 21.71], [8.985, 1.563, 16.215], [1.748, 9.873, 23.666], [1.685, 2.054, 18.204], [3.492, 4.668, 21.716], [3.361, 4.606, 19.393], [10.493, 2.142, 21.908], [7.202, 4.879, 19.648], [1.701, 8.655, 20.102], [3.493, 7.388, 21.912], [8.741, 4.627, 23.67], [8.901, 5.985, 19.547], [6.997, 7.386, 21.903], [7.292, 0.4, 16.097], [5.519, 2.378, 18.181], [1.728, 5.972, 19.884], [1.747, 1.815, 23.718], [3.496, 0.669, 23.293], [8.813, 2.438, 18.05], [8.739, 7.071, 23.729], [10.267, 0.976, 18.387], [8.71, 9.422, 16.029], [7.28, 3.718, 17.992], [3.499, 9.913, 21.711], [6.993, 5.92, 23.298], [8.741, 3.257, 22.197], [1.797, 0.657, 19.758], [5.175, 8.815, 20.087], [3.578, 6.37, 18.367], [10.436, 3.65, 17.945], [6.992, 0.671, 23.297], [8.743, 8.506, 22.194], [5.39, 0.85, 19.76], [1.741, 4.623, 23.67], [8.747, 9.88, 23.662], [6.433, 6.351, 18.634], [10.472, 10.291, 16.345], [1.742, 8.504, 22.194], [7.425, 1.045, 18.385], [0.276, 4.648, 15.181], [5.251, 3.724, 20.046], [5.241, 1.82, 23.724], [5.242, 3.259, 22.196], [5.246, 8.505, 22.195], [1.737, 7.065, 23.724], [6.994, 9.916, 21.713], [10.488, 5.919, 23.3], [6.776, 9.876, 19.505], [1.743, 3.391, 20.021], [1.744, 3.257, 22.194], [3.49, 5.918, 23.302], [2.377, 3.933, 17.602], [8.741, 1.819, 23.724], [6.994, 4.664, 21.715], [0.105, 9.936, 19.638], [5.246, 7.177, 16.084], [1.193, 9.341, 15.196], [2.578, 0.002, 14.997], [5.058, 2.056, 13.798], [8.434, 7.226, 17.152], [4.755, 4.201, 17.664], [2.88, 0.757, 13.363], [3.038, 2.101, 10.765], [8.605, 1.61, 13.172], [0.996, 4.729, 16.768], [7.298, 0.796, 14.153], [3.62, 1.576, 18.288], [0.365, 8.94, 17.886], [9.963, 0.302, 13.248], [4.723, 8.838, 16.665], [3.344, 9.038, 17.976], [1.585, 1.18, 16.366], [5.121, 5.977, 17.392], [0.518, 6.263, 17.622], [1.946, 1.809, 12.235]]}, "structure_after_r2SCAN": {"cell_angstrom": [10.5, 10.5, 29.0], "elements": "Si O O O O Si Si O O O Si O Si O O Si Si O Si Si O O O O O O O Si O O Si O O O O O O O Si O Si Si O O Si O Si O O O O Si O O O O Si O O O Si O O Si O O Si O O Si Si Si O Hf Hf O O O O O O O O Hf O Hf O O O O O Hf O Hf O Hf O O O O O Hf Hf O O Hf Hf O O O O O Hf Hf O O O O Hf Hf O O O O Hf Hf O O O O Hf Hf O O Hf Hf O Hf Hf O O O Hf O O Ga Ba Ba O O O Ga Ga O O O O Ga O O Ga O Ga", "tags": "0000010110110111001010101011001011000011011001010110110111100001101001002212221211111122212121211221211122121112221111221221121112222221122122111111111111111111111", "positions_angstrom": [[2.89, 8.423, 5.846], [7.888, 6.806, 6.194], [8.286, 2.009, 7.173], [9.665, 8.575, 5.698], [4.387, 8.602, 5.271], [8.462, 4.269, 12.394], [6.776, 9.222, 8.728], [4.3, 3.905, 9.492], [2.117, 4.429, 10.887], [8.072, 8.752, 7.864], [10.365, 9.509, 12.258], [8.897, 4.435, 10.823], [1.938, 3.24, 6.913], [7.255, 0.165, 9.275], [0.585, 5.427, 12.761], [9.247, 5.789, 9.958], [1.843, 8.073, 8.387], [3.144, 2.26, 6.434], [8.16, 7.251, 12.185], [1.388, 6.0, 6.388], [5.995, 2.14, 10.566], [4.971, 0.527, 5.681], [9.363, 8.254, 12.631], [1.742, 9.541, 5.489], [8.221, 5.794, 12.962], [8.966, 5.626, 8.382], [8.312, 6.951, 10.593], [0.631, 4.108, 13.699], [0.643, 9.047, 7.846], [0.4, 2.81, 6.609], [10.06, 1.007, 10.275], [2.182, 4.626, 6.15], [4.162, 8.792, 11.752], [9.677, 3.408, 13.24], [7.006, 9.18, 5.436], [5.868, 2.868, 6.125], [1.496, 6.551, 7.919], [10.315, 5.756, 6.09], [2.624, 8.348, 11.441], [6.097, 8.428, 9.951], [8.16, 8.385, 6.269], [7.004, 0.902, 10.664], [7.377, 3.151, 12.733], [10.125, 0.452, 6.218], [8.85, 5.644, 6.759], [0.5, 1.896, 11.18], [0.329, 9.528, 6.308], [2.257, 8.452, 9.873], [4.987, 1.571, 8.185], [8.532, 1.397, 11.044], [2.533, 6.779, 11.767], [9.874, 1.693, 7.19], [10.094, 9.929, 10.677], [6.315, 10.374, 11.714], [2.157, 7.042, 5.411], [6.679, 7.886, 12.432], [5.758, 8.843, 11.494], [0.28, 6.225, 10.304], [1.861, 3.151, 13.449], [5.635, 9.435, 7.601], [4.702, 1.822, 6.592], [6.578, 3.609, 8.487], [3.113, 8.473, 7.463], [1.377, 5.729, 11.395], [1.451, 9.1, 12.267], [1.97, 3.516, 8.498], [2.802, 3.398, 9.881], [10.328, 1.296, 8.675], [8.047, 4.34, 6.295], [5.41, 2.787, 9.208], [7.188, 3.207, 7.017], [5.518, 9.542, 5.987], [3.923, 2.184, 21.832], [10.922, 0.713, 23.225], [2.36, 7.54, 18.418], [7.418, 2.183, 21.836], [5.667, 4.671, 23.602], [5.673, 7.112, 23.653], [4.595, 10.109, 15.292], [5.674, 9.92, 23.598], [9.115, 9.178, 19.858], [6.641, 9.514, 17.402], [9.267, 3.431, 19.983], [4.065, 10.342, 19.537], [6.216, 1.845, 16.316], [0.473, 4.914, 19.585], [10.919, 4.711, 21.645], [10.917, 7.435, 21.84], [0.428, 9.962, 21.641], [9.34, 1.587, 16.132], [2.175, 9.918, 23.596], [2.093, 2.08, 18.138], [3.92, 4.712, 21.646], [3.791, 4.644, 19.324], [10.92, 2.186, 21.839], [7.642, 4.933, 19.56], [2.122, 8.69, 20.038], [3.92, 7.432, 21.842], [9.168, 4.671, 23.6], [9.357, 6.01, 19.443], [7.425, 7.431, 21.833], [7.634, 0.414, 16.065], [5.937, 2.414, 18.166], [2.134, 6.005, 19.816], [2.174, 1.859, 23.648], [3.923, 0.713, 23.223], [9.22, 2.467, 17.961], [9.166, 7.115, 23.66], [10.655, 1.004, 18.332], [9.058, 9.444, 16.049], [7.699, 3.752, 17.924], [3.926, 9.957, 21.641], [7.421, 5.965, 23.229], [9.169, 3.301, 22.127], [2.203, 0.687, 19.68], [5.591, 8.842, 20.012], [4.05, 6.437, 18.4], [10.863, 3.66, 17.883], [7.419, 0.715, 23.227], [9.17, 8.551, 22.124], [5.811, 0.873, 19.713], [2.168, 4.667, 23.601], [9.174, 9.924, 23.592], [6.941, 6.4, 18.467], [10.813, 10.323, 16.323], [2.17, 8.548, 22.124], [7.842, 1.072, 18.34], [0.442, 4.631, 15.197], [5.692, 3.77, 19.991], [5.668, 1.864, 23.655], [5.67, 3.303, 22.127], [5.673, 8.549, 22.126], [2.164, 7.11, 23.654], [7.421, 9.961, 21.644], [10.916, 5.963, 23.23], [7.191, 9.887, 19.425], [2.166, 3.426, 19.946], [2.171, 3.301, 22.125], [3.918, 5.963, 23.232], [2.799, 3.961, 17.501], [9.168, 1.864, 23.654], [7.422, 4.709, 21.645], [0.519, 9.959, 19.572], [5.461, 7.214, 15.987], [1.471, 9.34, 15.137], [2.853, -0.008, 14.916], [5.234, 2.065, 13.888], [8.997, 7.149, 16.982], [5.179, 4.264, 17.645], [3.06, 0.767, 13.285], [3.058, 2.03, 10.673], [8.75, 1.603, 13.126], [1.399, 4.727, 16.672], [7.495, 0.755, 14.125], [4.032, 1.641, 18.258], [0.767, 8.956, 17.832], [10.096, 0.29, 13.218], [5.053, 8.897, 16.566], [3.72, 9.099, 17.908], [1.962, 1.19, 16.311], [5.534, 6.051, 17.335], [1.014, 6.3, 17.488], [2.035, 1.775, 12.195]]}, "run_times": ["melt and quench of 2 cells with the learned potential PET-MAD, 64 runs (163 atoms): 2,168 to 7,586 s each on 4 vCPUs (AMD EPYC, Intel Xeon).", "r²SCAN relaxation, 128 runs (163 atoms): 116 to 710 s each on 16 vCPUs (AMD EPYC, Intel Xeon).", "HSE06 single point, 4 runs (163 atoms): 454 to 679 s each on 16 vCPUs (AMD EPYC)."]}